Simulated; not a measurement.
{"formula": "TiAg", "space_group": "P4/nmm", "property": "surface energy and work function", "of": {"face": "(1 0 0)", "termination": "TiAg, with TiAg at 1.45 Å beneath it as cut"}, "method": {"name": "r²SCAN on a slab", "program": "dft", "known_error": "In our r²SCAN tests, work functions were 0.2 eV too low on average and up to 0.7 (37 faces of 16 crystals), and five elements' mean surface energies within 21% of measurement; compounds' are untested."}, "notes": ["The surface stress is rough: in our test on one face of a metal, it went from 0.8 to 1.9 N/m with the mesh and the thickness.", "The cut breaks 16.9 Ag–Ag (2.90 to 2.92 Å), 16.9 Ti–Ag (2.93 Å) and 16.9 Ti–Ti (2.79 to 2.90 Å) bonds per nm², for the two new faces together.", "The slab is bare and stoichiometric. A learned potential (PET-OMat) chose its cut and starting positions, from which r²SCAN relaxed it. A reconstruction may have been missed, and no other thickness was tried."], "structure": {"origin_choice": 2, "cell": {"a": 2.898, "c": 8.16}, "sites": [["Ti", "2c", 0.25, 0.25, 0.1158], ["Ag", "2c", 0.25, 0.25, 0.6274]], "relaxed_in": "r²SCAN", "starting_structure": "a calculated one from the Materials Project", "slab": {"atoms": 20, "thickness_A": 14.5, "surface_cell": {"a": 2.9, "b": 8.16, "gamma": 90.0}}}, "values": {"surface_energy_J_per_m2": 1.82, "work_function_eV": 3.58, "tensile_surface_stress_averaged_over_directions_N_per_m": 1.9, "outer_atoms_move_out_from_slab_middle_A": {"Ti": -0.14, "Ag": -0.01}}, "ground_state": {"method": "r²SCAN", "program": "dft", "energy_above_hull_meV_per_atom": 0, "magnetic_order": "none"}, "notes_on_the_results": {"notes": ["Another cut of this face gives 1.85 J/m²."]}, "run_times": {"this_property": ["The learned potential PET-OMat, first guess at the structure, which DFT may not use (4 atoms): 9 s on 4 vCPUs (AMD EPYC).", "The learned potential PET-OMat, screening and relaxations of candidate slabs, 3 runs (at most 112 atoms): from 24 s (1 face) to 70 s (14 faces) on 16 vCPUs (AMD EPYC), summing to 2.0 min.", "r²SCAN relaxation in a fixed cell (8 atoms, 169 k-points, cell with vacuum, 4 steps): 36 s on 4 vCPUs (AMD EPYC).", "r²SCAN relaxation in a fixed cell, 4 runs (cell with vacuum): from 86 s (24 atoms, 65 k-points, 4 steps) to 11 min (40 atoms, 39 k-points, 6 steps) on 16 vCPUs (AMD EPYC), summing to 16 min.", "r²SCAN single point, 5 runs: from 12 s (4 atoms, 2,888 k-points) to 50 s (8 atoms, 1,748 k-points) on 4 vCPUs (AMD EPYC), summing to 2.2 min.", "r²SCAN single point, 4 runs (cell with vacuum): from 34 s (24 atoms, 133 k-points) to 5.0 min (40 atoms, 76 k-points) on 16 vCPUs, summing to 7.6 min.", "Together these used 7.1 vCPU-hours.", "These runs were for 5 cuts of its faces together."]}}